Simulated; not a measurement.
{"formula": "Ba3Ta2VO9", "space_group": "P-3m1", "property": "band gap", "method": {"name": "HSE06, without phonons or spin–orbit coupling, but for the values that name the coupling", "program": "dft", "known_error": "In our tests on seven magnetic oxides of Ti or V, HSE06's gap was 0.9 to 2.2 eV wider than the measured one."}, "notes": ["Whether the gap is direct is judged in the zone of the magnetic cell, which is twice as large as the crystal's primitive cell and folds its bands.", "HSE06 can hold up moments and open a false gap in a compound that is really a metal, as many with one d electron or a mixed valence are.", "That is with the moments along c, and is only an estimate, since a magnet's band edges may be other states in the two methods.", "The remaining notes are on the crystal's structure and ground state.", "r²SCAN+U can choose the wrong magnetic order, or give one to a crystal that really has none."], "caution": "The crystal's structure or ground state is in some doubt; see the notes after the results.", "values": {"band_gap_eV": 1.95, "gap_type": "indirect", "least_direct_gap_eV": 2.19, "band_gap_with_spin_orbit_eV": 1.92, "sizes_of_the_largest_moments_within_atomic_spheres_μB": {"V": 2.13}}, "structure": {"cell": {"a": 5.782, "c": 7.11}, "sites": [["Ba", "1a", 0, 0, 0], ["Ba", "2d", "1/3", "2/3", 0.3376], ["Ta", "2d", "1/3", "2/3", 0.8248], ["V", "1b", 0, 0, 0.5], ["O", "3e", 0.5, 0, 0], ["O", "6i", 0.1719, 0.8281, 0.6756]], "relaxed_in": "r²SCAN+U (U = 1 eV on V)", "starting_structure": "a calculated one from the Alexandria database"}, "ground_state": {"method": "r²SCAN+U", "program": "dft", "energy_above_hull_meV_per_atom": 0, "band_gap_eV": 1.29, "band_gap_with_spin_orbit_eV": 1.27, "magnetic_order": "antiferromagnetic"}, "notes_on_the_results": {"notes": ["The gap with spin–orbit coupling is HSE06's, less the 0.03 eV that the coupling takes from the gap in r²SCAN+U on this structure.", "The remaining notes are on the crystal's structure and ground state.", "A non-collinear magnetic order, of which none was calculated, is likely to be lower."]}, "run_times": {"this_property": ["HSE06 single point with band energies (30 atoms, 18 k-points, bands at 9 k-points, spin-polarised): 76 s on 16 vCPUs (AMD EPYC)."]}}